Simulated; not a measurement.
{"step": "Al(CH3CH(CH2)CH3)3Cl* + Ni(tmeda)Cl* → Ni(CH3CH(CH2)CH3)(tmeda)Cl* + Al(CH3CH(CH2)CH3)2Cl*", "abbreviations": {"CH3CH(CH2)CH3": "isobutyl, C4H9", "tmeda": "tetramethylethylenediamine, C6H16N2"}, "face": "NiAl(110)", "about": "Part of a network of reactions for the thermal atomic layer deposition of NiAl on itself. The slab was cut from the crystal at rev-vdW-DF2's lattice (a = 2.881 Å), and is 6.2 Å thick, with its lowest 50% of atoms held and Al and Ni outermost. In rev-vdW-DF2 it had the lowest surface energy of 8 endings of 5 low-index faces that aren't polar, each in its smallest cell, at chemical potentials midway between those of the film's equilibria with its two neighbouring solids. In rev-vdW-DF2's tests of this slab with Cl, CO and an adatom, a finer k-mesh than the energies' moved an energy of adsorption by up to 0.02 eV (1.2%), a wider cell (where the site was the same) by 0.01 eV (1.1%), and more held layers by 0.04 eV (2.9%), where the percentages are of those energies' mean size.", "method": "Plane-wave PAW DFT in our DFT code. rev-vdW-DF2 made the structures and vibrations, from starts that learned potentials proposed, and r²SCAN+rVV10, optB88-vdW and RPBE are single points on those structures. optB88-vdW is close kin to rev-vdW-DF2, so their agreement shows little, and RPBE has no dispersion, so it binds large fragments too weakly. A star marks what is adsorbed. Each fragment is alone in its cell on a clean face, where a film that grows is crowded and rough. Energies are electronic, with no zero-point energy unless they say so. The slab is Al56Ni56, with its lowest 56 atoms held, in a cell of 1.64 nm² by 30 Å, with a dipole correction. Its k-mesh is 2×2 shifted for structures and 3×3 for energies, which are extrapolated from a Gaussian smearing of 0.2 eV. Each energy had a search for lower electronic states. rev-vdW-DF2's also tested for a magnet, and the other methods have spin only where it found one. Wavenumbers are with the slab held still, so by the reduced mass the stretch of a bond to one of its atoms is too low, by up to about half where that atom is much the lighter. Reactants and products are each at their lowest found, and apart, from runs that aren't among those timed here. Atoms count as bonded within 1.22 times the sum of their covalent radii plus 0.1 Å, and hollows of different stacking aren't told apart.", "search": "The learned potential PET-MAD began 36 scans and 80 guesses with the bonds half made, and refined the lowest. Another learned potential climbed from 32 copies of the lowest tops. DFT tried 1 of the lowest paths, and a lower one may exist. Moves between sites and conformers are taken to be faster than the step. One calculator jumped between all these structures, which is the likely cause of any warning on its trajectory's energy.", "known_errors": ["Against 15 barriers of small molecules on Ru, Rh, Ir and NiAl, derived from measurements (three are those of functionals that match molecular beams, one of them RPBE), the mean absolute error was 0.41 eV (46% of the mean size) in rev-vdW-DF2, 0.50 (55%) in r²SCAN+rVV10, 0.35 (39%) in optB88-vdW and 0.16 (18%) in RPBE. On average rev-vdW-DF2 put the 7 from the gas 0.56 eV (77%) too low, the 5 splittings on the surface 0.29 eV (31%) too low and the 3 recombinations 0.28 eV (22%) too high. In rev-vdW-DF2, 29 differences between them of over 0.2 eV (0.87 on average) were 58% off, and 86% had the right sign. So rev-vdW-DF2 missed our pass mark (0.2 eV and 25%, with differences under 50% off and 85% right in sign). RPBE met it. Trends between faces are barely tested. No measured case had a halogen, a precursor or a large ligand, or was on Mo or a silicide.", "In all 26 whole reactions that were checked against tabulated enthalpies (of metal halides, carbonyls and RuO₄), all four methods put the way from the gaseous precursor to the film too far uphill, by a mean 1.6 to 1.9 eV a molecule (47% to 57% of the mean size). Their spread doesn't show this error, and how it's shared among the steps is unknown.", "A random 162 steps were searched again on PET-MAD alone, about three times as hard and from another seed. In rev-vdW-DF2 its top was over 0.1 eV lower (about 14% of a typical barrier) in 24, and that much higher in 11. Only 10 of the lower ones were converged saddles that lead to the products, and those were at most 0.5 eV lower.", "As a test of the program alone, VASP made r²SCAN+rVV10 single points on the same structures for 1099 steps of smaller fragments without spin. Its barriers differed from our DFT code's by a mean 0.004 eV (0.6% of their mean size), and by at most 0.03."], "outcome": "On the lowest proposed path DFT couldn't converge this step's saddle, so the barrier is only an estimate, which may be too high or too low. The top is no stationary point: DFT relaxed it with its reacting coordinates held where PET-MAD's path was highest, and with springs on any other bond within the adsorbate that was about to part. Its distances from the slab were held too, as a first relaxation slid away from that point or was otherwise unsound. ", "reaction_energy_eV": {"rev-vdW-DF2": 0.29, "r²SCAN+rVV10": 0.2, "optB88-vdW": 0.32, "RPBE": -0.07, "range": "0.39 eV, 177% of their mean size (0.12 eV without RPBE)", "signs": "differ, but only by RPBE's"}, "in_rev-vdW-DF2": {"apart": {"Al(CH3CH(CH2)CH3)3Cl*": "C to 1 Al; Cl to 1 Al", "Ni(tmeda)Cl*": "Ni to 2 Al and 2 Ni; N to 1 Al; Cl to 1 Ni", "Al(CH3CH(CH2)CH3)2Cl*": "Al to 1 Al and 1 Ni; Cl to 1 Al", "Ni(CH3CH(CH2)CH3)(tmeda)Cl*": "Cl to 1 Al"}, "at_the_top": {"bonds_to_the_slab_Å": {"Ni42–Al(s)": [2.38, 2.57], "Ni42–Ni(s)": [2.42], "Cl67–Al(s)": [2.41], "Cl67–Ni(s)": [2.41]}, "own_bonds_Å": {"Al1–C2": 1.98, "C2–C5": 1.54, "C5–C7": 1.53, "C5–C11": 1.53, "Al1–C15": 1.97, "C15–C18": 1.53, "C18–C20": 1.53, "C18–C24": 1.53, "C28–C31": 1.54, "C31–C33": 1.53, "C31–C37": 1.53, "Al1–Cl41": 2.16, "C28–Ni42": 1.96, "C43–N47": 1.46, "N47–C48": 1.46, "N47–C52": 1.46, "C52–C55": 1.52, "C55–N58": 1.52, "N58–C59": 1.48, "N58–C63": 1.49, "Ni42–Cl67": 2.52}, "bader_charge_e": -1.23, "bader_charges_e": {"Al1": 2.21, "C2": -0.68, "C5": 0.09, "C7": 0.02, "C11": 0.01, "C15": -0.72, "C18": 0.06, "C20": 0.0, "C24": 0.0, "C28": -0.2, "C31": 0.07, "C33": 0.02, "C37": 0.01, "Cl41": -0.83, "Ni42": -0.14, "C43": 0.34, "N47": -0.96, "C48": 0.34, "C52": 0.32, "C55": 0.26, "N58": -0.92, "C59": 0.31, "C63": 0.28, "Cl67": -0.69}, "work_function_eV": {"clean": 4.87, "with_it": 3.81}, "d_band_centre_of_the_bonded_atoms_when_clean_eV": -1.54, "largest_move_of_a_slab_atom_Å": 0.16}}, "notes": ["Past the top further bonds part, to give Ni(CH3CH(CH2)CH3)(tmeda)* + Al(CH3CH(CH2)CH3)2Cl* + Cl*, so the path doesn't end at the equation's products, and any backward rate follows only from detailed balance."], "run_times": ["a search for a fragment's poses with the learned potential PET-MAD (153 atoms): 1,533 s on 16 vCPUs (Intel Xeon).", "a search for a step's saddles with the learned potential PET-MAD (179 atoms): 10,371 s on 16 vCPUs (Intel Xeon).", "rev-vdW-DF2 search for a saddle and its ends in our DFT code, with the learned potential PET-MAD choosing the steps (179 atoms): 5,340 s on 16 vCPUs (AMD EPYC).", "rev-vdW-DF2 relaxation of a slab in our DFT code (112 atoms): 39 s on 16 vCPUs (AMD EPYC).", "rev-vdW-DF2 single point on a slab in our DFT code, with a search for lower electronic states, 2 runs (112 atoms): 67 to 851 s each on 16 vCPUs (AMD EPYC).", "r²SCAN+rVV10 single point on a slab in our DFT code, with a search for lower electronic states, 2 runs (112 to 179 atoms): 579 to 759 s each on 16 vCPUs (Intel Xeon).", "optB88-vdW single point on a slab in our DFT code, with a search for lower electronic states, 2 runs (112 to 179 atoms): 89 to 267 s each on 16 vCPUs (Intel Xeon).", "RPBE single point on a slab in our DFT code, with a search for lower electronic states, 2 runs (112 to 179 atoms): 77 to 96 s each on 16 vCPUs (AMD EPYC).", "searches for saddles and their ends with a learned potential, and not DFT (179 atoms): 39 s on one shared H100.", "rev-vdW-DF2 relaxation of a held top in our DFT code, with the learned potential PET-MAD choosing the steps (179 atoms): 197 s on 16 vCPUs (Intel Xeon).", "a run of our DFT code that needed more memory (179 atoms): 874 s on 16 vCPUs (Intel Xeon).", "rev-vdW-DF2 single point on a slab in our DFT code, with a search for lower electronic states (179 atoms): 564 s on 32 vCPUs (Intel Xeon).", "rev-vdW-DF2 force constants of an adsorbate by finite differences in our DFT code, 12 runs (179 atoms): 1,158 to 2,515 s each on 16 vCPUs (AMD EPYC, Intel Xeon)."]}